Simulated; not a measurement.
{"formula": "Fe6CN", "space_group": "R-3", "property": "electric field gradients and quadrupole couplings", "method": {"name": "r²SCAN", "program": "dft", "known_error": "In our tests on 74 crystals, none a known magnet or with a U, 83 quadrupole couplings lay typically 10% from the measured ones, but small ones can be far off, and in four salts with nearly degenerate d orbitals Fe's Mössbauer splittings were mostly 1.6 to 3 times too large."}, "notes": ["The gradients are for atoms at rest. Vzz is the tensor's principal value of largest size. A coupling is the size of eQVzz/h, for the isotope's tabulated quadrupole moment Q (Stone, IAEA, INDC(NDS)-0833, 2021).", "The gradients are those of the magnetic state, whose order, uneven filling of the orbitals or slight distortion can give a site a gradient or an asymmetry that the structure's symmetry forbids. Where it makes a site's atoms differ, the largest is given. An NQR line leaves out the hyperfine field of that order, which would split it.", "The remaining notes are on the crystal's structure and ground state.", "r²SCAN can give a metal moments that are too large, or that the real one lacks, and can choose the wrong order."], "caution": "Some of these results are doubtful; see the notes after them.", "structure": {"cell": {"a": 4.645, "c": 13.112}, "sites": [["Fe", "18f", 0.0012, 0.3184, 0.7503], ["C", "3a", 0, 0, 0], ["N", "3b", 0, 0, 0.5]], "relaxed_in": "r²SCAN", "starting_structure": "a calculated one from the Alexandria database"}, "values": {"sites": {"Fe": {"Vzz_1e21_V_per_m2": 1.91, "asymmetry": 0.88}, "C": {"Vzz_1e21_V_per_m2": -0.1, "asymmetry": 0.0}, "N": {"Vzz_1e21_V_per_m2": -0.77, "asymmetry": 0.0, "Vzz_axis": "along c", "isotope": "14N", "quadrupole_coupling_size_MHz": 0.379, "highest_NQR_line_MHz": 0.284}}}, "ground_state": {"method": "r²SCAN", "program": "dft", "energy_above_hull_meV_per_atom": 150, "magnetic_order": "ferromagnetic"}, "notes_on_the_results": {"notes": ["By Löwdin's projections, N's p orbital along the axis of Vzz holds 1.48 electrons, and the two across it 1.45 each on average. These counts move charge from anions to cations, so they compare only between sites with like neighbours, and to about 0.03 electron. In our tests an imbalance of under 0.2 electron followed the gradient poorly.", "At Fe and C, a coarser mesh of k-points may change the gradient by up to a quarter, or by 0.04 × 10²¹ V/m² where it is small.", "Where the asymmetry is near 1, Vzz's sign and axis say little."]}, "run_times": {"this_property": ["r²SCAN single point with electric field gradients, 2 runs (8 atoms, spin-polarised): 51 s (14×14×14 k-mesh) and 98 s (5,488 k-points) on 16 vCPUs (AMD EPYC).", "r²SCAN single point (8 atoms, 1,350 k-points, spin-polarised): 26 s on 16 vCPUs (AMD EPYC).", "Together these used 47 vCPU-minutes."]}}